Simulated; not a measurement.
{"material": "amorphous Sc₀.₉Mg₀.₁O₁.₄₅ on monolayer MoTe₂", "family": "amorphous insulators on monolayer channels", "design": {"channel": "MoTe2", "host": "Sc", "guest": "Mg", "share": 0.1, "nitrogen": 0}, "what": "one cell of amorphous Sc₀.₉Mg₀.₁O₁.₄₅", "formula": "Mg4Sc40O64", "method": "Quenched from the melt with the learned potential PET-MAD, which also gave the vibrations, and relaxed with its cell in r²SCAN (our DFT code). The gap with vibrations is from one snapshot, so its difference from the gap at rest is noisy. A gap is at Γ. It passes over one filled level for every 20 anions, and up to as many empty ones that are spread over fewer than ten atoms. Our DFT code is version 0.2.0, and VASP is version 6.6.1, in our patched build r10. PET-MAD gives forces in two ways, as the gradient of its energy and by a quicker direct prediction, which needn't agree with it. This cell was quenched with the gradient, and the glasses in the method's own check against measurements with the direct forces. The optical permittivity is from r²SCAN in VASP.", "check_against_measurements": {"summary": "This method failed its check, against 20 barriers for holes by photoemission on MoS₂ and WS₂ of one or more layers. A change of insulator was 1.31 eV off (root mean square), where 0.5 was allowed and predicting no change gives 1.28. The values were 1.0 eV off, and the worst, one each of TiO₂ and ZnO, 2.5 eV. Three changes of channel on silica were 0.95 eV off, against 0.57. Six conduction edges by internal photoemission were from 0.4 eV too low to 1.4 eV too high. These figures are from before hydrogen was tethered to the anions in the melt. The channel's gap, which the barrier for electrons subtracts, is unchecked, as are the density, the permittivity and the bonds.", "properties": {}}, "caveats": ["By our own rule, a cell is partly crystallised if its cations' strongest Bragg peak is over half a perfect crystal's. Glassy ones have 0.15 to 0.4 of it, and some lie between.", "The hybrid's gaps of these glasses can miss those of real films by about 2 eV either way. Silica's is 9.9 eV against a measured 8.9 (Afanas'ev and Stesmans, 2000)."], "quench_ps": 13.8, "partly_crystallised": false, "density_g_cm3": 3.563, "optical_permittivity_zz": 3.978, "gap_ev": {"r2scan": 4.261, "hse06": 5.474, "dielectric_dependent_pbe0": 6.25, "dielectric_dependent_pbe0_with_vibrations": 6.062}, "cations": {"Mg": {"anions_around": 4.75, "median_bond_angstrom": 2.028}, "Sc": {"anions_around": 5.75, "median_bond_angstrom": 2.104}}, "largest_force_left_ev_angstrom": 0.013, "structure_from_learned_potential": {"lattice_angstrom": [[11.111, 0.0, 0.0], [0.0, 11.111, 0.0], [0.0, 0.0, 11.111]], "sites_fractional": [["Sc", 0.4916, 0.4655, 0.4445], ["O", 0.6446, 0.9668, 0.1366], ["O", 0.9046, 0.9342, 0.1804], ["Sc", 0.6614, 0.6193, 0.275], ["Sc", 0.9787, 0.7851, 0.2454], ["Sc", 0.4569, 0.1087, 0.8078], ["O", 0.9957, 0.7793, 0.7973], ["Sc", 0.4036, 0.7282, 0.2941], ["Sc", 0.5621, 0.2479, 0.2768], ["O", 0.1648, 0.8424, 0.2492], ["Sc", 0.7979, 0.4592, 0.8146], ["O", 0.1124, 0.8898, 0.5951], ["Sc", 0.0186, 0.306, 0.87], ["Sc", 0.1446, 0.0724, 0.562], ["Sc", 0.6268, 0.7038, 0.551], ["Sc", 0.6798, 0.9762, 0.7714], ["Sc", 0.8058, 0.7327, 0.7613], ["Sc", 0.6042, 0.9428, 0.3172], ["Sc", 0.8965, 0.8947, 0.5319], ["O", 0.6061, 0.7278, 0.1203], ["O", 0.9968, 0.7581, 0.4251], ["O", 0.1156, 0.3301, 0.7241], ["O", 0.9825, 0.0464, 0.4912], ["Sc", 0.4655, 0.3168, 0.9742], ["O", 0.0997, 0.2022, 0.9858], ["O", 0.1818, 0.3793, 0.2587], ["Mg", 0.4579, 0.833, 0.7817], ["O", 0.5414, 0.9627, 0.8991], ["O", 0.3195, 0.408, 0.0467], ["O", 0.7627, 0.9606, 0.4178], ["O", 0.4067, 0.3409, 0.3044], ["O", 0.8421, 0.9406, 0.701], ["O", 0.6682, 0.3923, 0.6997], ["O", 0.3132, 0.6535, 0.1274], ["Sc", 0.194, 0.8537, 0.7479], ["O", 0.5077, 0.4901, 0.9326], ["O", 0.6707, 0.6001, 0.7888], ["O", 0.8199, 0.2383, 0.528], ["O", 0.9734, 0.1875, 0.2681], ["Sc", 0.4859, 0.8689, 0.0513], ["O", 0.6227, 0.8178, 0.7045], ["Sc", 0.7723, 0.8386, 0.0856], ["O", 0.2404, 0.9973, 0.4228], ["Sc", 0.1803, 0.7874, 0.0601], ["Sc", 0.8532, 0.1179, 0.3883], ["O", 0.4676, 0.7251, 0.9237], ["O", 0.5767, 0.7676, 0.3864], ["Sc", 0.6306, 0.6224, 0.9681], ["O", 0.3181, 0.4302, 0.5226], ["Mg", 0.2153, 0.2713, 0.1012], ["O", 0.8102, 0.7286, 0.573], ["O", 0.4905, 0.5823, 0.5925], ["Mg", 0.9755, 0.3152, 0.5961], ["O", 0.4446, 0.3023, 0.7797], ["O", 0.5762, 0.0865, 0.6536], ["Sc", 0.3012, 0.6145, 0.6016], ["O", 0.5772, 0.3084, 0.4723], ["O", 0.0742, 0.9441, 0.9976], ["O", 0.6736, 0.5512, 0.4512], ["O", 0.753, 0.4706, 0.9984], ["O", 0.3279, 0.9786, 0.7948], ["O", 0.5927, 0.2471, 0.091], ["Sc", 0.0002, 0.0905, 0.1199], ["O", 0.0997, 0.2636, 0.4749], ["O", 0.9271, 0.4479, 0.4618], ["O", 0.8223, 0.6896, 0.2106], ["O", 0.192, 0.116, 0.1722], ["O", 0.1032, 0.0391, 0.7756], ["Sc", 0.0653, 0.6088, 0.8], ["Sc", 0.0158, 0.3519, 0.318], ["Sc", 0.2884, 0.3414, 0.6868], ["Sc", 0.2646, 0.2902, 0.4176], ["O", 0.7426, 0.2344, 0.2976], ["O", 0.3327, 0.7723, 0.6729], ["Sc", 0.5225, 0.4845, 0.7475], ["Sc", 0.3445, 0.5909, 0.942], ["O", 0.8498, 0.1885, 0.0471], ["Sc", 0.2178, 0.0526, 0.9401], ["O", 0.6699, 0.4379, 0.2536], ["Sc", 0.9625, 0.9504, 0.8474], ["O", 0.2032, 0.7029, 0.893], ["O", 0.1164, 0.6167, 0.6238], ["O", 0.0377, 0.6865, 0.1059], ["Sc", 0.9062, 0.5725, 0.0674], ["Sc", 0.6975, 0.101, 0.0123], ["O", 0.4712, 0.565, 0.2911], ["Sc", 0.1729, 0.8255, 0.441], ["O", 0.9214, 0.4331, 0.1842], ["O", 0.9004, 0.5711, 0.7156], ["Sc", 0.9521, 0.6112, 0.5392], ["O", 0.5131, 0.0929, 0.3553], ["O", 0.3086, 0.9209, 0.0469], ["O", 0.9909, 0.4811, 0.9178], ["O", 0.6566, 0.1612, 0.8482], ["Sc", 0.7127, 0.2284, 0.6809], ["O", 0.2932, 0.6928, 0.4281], ["O", 0.7935, 0.9574, 0.9338], ["O", 0.3234, 0.5134, 0.7651], ["Sc", 0.7748, 0.3376, 0.134], ["Sc", 0.2788, 0.9867, 0.2431], ["Mg", 0.4868, 0.1504, 0.5192], ["O", 0.3617, 0.17, 0.9586], ["O", 0.8746, 0.2955, 0.7614], ["O", 0.4386, 0.8923, 0.2355], ["Sc", 0.3241, 0.4833, 0.2081], ["O", 0.8005, 0.707, 0.9564], ["O", 0.3175, 0.1909, 0.5709], ["Sc", 0.7459, 0.3813, 0.4251]]}, "structure_after_r2scan": {"lattice_angstrom": [[11.169, -0.16, -0.058], [-0.16, 11.183, 0.078], [-0.058, 0.078, 10.895]], "sites_fractional": [["Sc", 0.4931, 0.4591, 0.4452], ["O", 0.6467, 0.9692, 0.1362], ["O", 0.9085, 0.9389, 0.1798], ["Sc", 0.6616, 0.619, 0.2744], ["Sc", 0.9833, 0.7899, 0.2427], ["Sc", 0.459, 0.1071, 0.8069], ["O", 0.0004, 0.7753, 0.8018], ["Sc", 0.4075, 0.7234, 0.295], ["Sc", 0.5613, 0.2475, 0.2754], ["O", 0.1697, 0.8435, 0.2517], ["Sc", 0.7956, 0.4609, 0.8132], ["O", 0.1029, 0.8858, 0.5962], ["Sc", 0.0034, 0.3026, 0.8853], ["Sc", 0.1447, 0.067, 0.5709], ["Sc", 0.6295, 0.7003, 0.5532], ["Sc", 0.6807, 0.9748, 0.767], ["Sc", 0.8121, 0.7341, 0.7597], ["Sc", 0.6037, 0.9432, 0.3191], ["Sc", 0.902, 0.8935, 0.5303], ["O", 0.6071, 0.7298, 0.1185], ["O", 0.9992, 0.7592, 0.4236], ["O", 0.1095, 0.3318, 0.7386], ["O", 0.9823, 0.0521, 0.4966], ["Sc", 0.4662, 0.3188, 0.9726], ["O", 0.1039, 0.1966, 0.988], ["O", 0.1811, 0.379, 0.257], ["Mg", 0.4546, 0.8343, 0.772], ["O", 0.5415, 0.9604, 0.8933], ["O", 0.3227, 0.4084, 0.0452], ["O", 0.7637, 0.9626, 0.4172], ["O", 0.4057, 0.3364, 0.3026], ["O", 0.8432, 0.928, 0.7037], ["O", 0.6656, 0.3967, 0.6961], ["O", 0.3163, 0.6535, 0.1272], ["Sc", 0.1918, 0.8454, 0.7487], ["O", 0.5085, 0.4932, 0.9312], ["O", 0.6708, 0.6044, 0.7806], ["O", 0.8184, 0.239, 0.5299], ["O", 0.9721, 0.1927, 0.2686], ["Sc", 0.4866, 0.8684, 0.0487], ["O", 0.6181, 0.8207, 0.6972], ["Sc", 0.772, 0.8443, 0.0872], ["O", 0.2471, 0.9909, 0.432], ["Sc", 0.1866, 0.7857, 0.0624], ["Sc", 0.8522, 0.1212, 0.392], ["O", 0.4672, 0.726, 0.9184], ["O", 0.5806, 0.7646, 0.385], ["Sc", 0.6301, 0.6284, 0.9621], ["O", 0.318, 0.4256, 0.522], ["Mg", 0.2246, 0.266, 0.1006], ["O", 0.8122, 0.7287, 0.569], ["O", 0.4875, 0.5822, 0.5885], ["Mg", 0.9746, 0.3148, 0.603], ["O", 0.445, 0.3024, 0.7784], ["O", 0.5706, 0.084, 0.6508], ["Sc", 0.2994, 0.6085, 0.5968], ["O", 0.5774, 0.3026, 0.4747], ["O", 0.0806, 0.9395, 0.999], ["O", 0.6741, 0.5477, 0.4536], ["O", 0.7489, 0.4793, 0.9982], ["O", 0.3256, 0.977, 0.7905], ["O", 0.5963, 0.2481, 0.0867], ["Sc", 0.0081, 0.0944, 0.126], ["O", 0.0974, 0.2709, 0.4795], ["O", 0.926, 0.4488, 0.464], ["O", 0.8238, 0.6939, 0.21], ["O", 0.1951, 0.1179, 0.1883], ["O", 0.1031, 0.0388, 0.7729], ["Sc", 0.0647, 0.6032, 0.8022], ["Sc", 0.0163, 0.3564, 0.3208], ["Sc", 0.281, 0.339, 0.691], ["Sc", 0.2601, 0.2863, 0.416], ["O", 0.7419, 0.2358, 0.2957], ["O", 0.325, 0.773, 0.6617], ["Sc", 0.5214, 0.4842, 0.7445], ["Sc", 0.3459, 0.5894, 0.9399], ["O", 0.8582, 0.2043, 0.0366], ["Sc", 0.2187, 0.0504, 0.9358], ["O", 0.666, 0.437, 0.2537], ["Sc", 0.9652, 0.9457, 0.8504], ["O", 0.2056, 0.6995, 0.8916], ["O", 0.116, 0.6154, 0.6226], ["O", 0.0401, 0.6883, 0.1063], ["Sc", 0.9034, 0.5786, 0.0702], ["Sc", 0.7059, 0.1068, 0.011], ["O", 0.4732, 0.5616, 0.2916], ["Sc", 0.1786, 0.8203, 0.4473], ["O", 0.9164, 0.44, 0.1898], ["O", 0.9005, 0.5736, 0.7159], ["Sc", 0.9508, 0.6119, 0.5368], ["O", 0.5062, 0.0901, 0.3505], ["O", 0.3124, 0.9236, 0.0467], ["O", 0.9841, 0.48, 0.9227], ["O", 0.6555, 0.1601, 0.8452], ["Sc", 0.7031, 0.2335, 0.6759], ["O", 0.2894, 0.6838, 0.4217], ["O", 0.7975, 0.9666, 0.9349], ["O", 0.323, 0.5102, 0.7642], ["Sc", 0.7729, 0.343, 0.1323], ["Sc", 0.288, 0.9872, 0.2497], ["Mg", 0.476, 0.1451, 0.5167], ["O", 0.3612, 0.1703, 0.9609], ["O", 0.8668, 0.2988, 0.7632], ["O", 0.4411, 0.888, 0.2365], ["Sc", 0.3238, 0.4826, 0.2087], ["O", 0.7995, 0.7166, 0.9543], ["O", 0.3111, 0.1886, 0.5746], ["Sc", 0.7463, 0.3827, 0.4251]]}, "run_times": ["r²SCAN and HSE06 on the channel in our DFT code, 2 runs (3 to 12 atoms): 17 to 235 s each on 16 vCPUs (AMD EPYC, Intel Xeon).", "melt and quench of the film with PET-MAD, 16 runs (159 atoms): 1,037 to 3,453 s each on 4 vCPUs (AMD EPYC, Intel Xeon).", "relaxation of the sheet on the film with PET-MAD and D3, 16 runs (195 atoms): 449 to 844 s each on 4 vCPUs (AMD EPYC).", "r²SCAN+rVV10 relaxation of the stack in our DFT code, 15 runs (195 atoms): 122 to 194 s each on 16 vCPUs (AMD EPYC).", "melt, quench and vibrations of the glass with PET-MAD, on its energy's gradient, 6 runs (108 atoms): 1,767 to 1,915 s each on 4 vCPUs (Intel Xeon).", "r²SCAN relaxation of the glass in our DFT code, 6 runs (108 atoms): 91 to 303 s each on 16 vCPUs (AMD EPYC, Intel Xeon).", "levels of the glass in our DFT code, once with HSE06 and twice with dielectric-dependent PBE0, 6 runs (108 atoms): 228 to 357 s each on 16 vCPUs (AMD EPYC).", "r²SCAN+rVV10 relaxation of the stack in our DFT code, with no result as it stopped with an error, 2 runs: 103 to 145 s each on 16 vCPUs (AMD EPYC)."]}